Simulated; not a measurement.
{"formula": "Mn3Al", "space_group": "Fm-3m", "property": "plasma frequency and Fermi velocity", "method": {"name": "r²SCAN", "program": "The DFT code and BoltzTraP2 26.3.1", "known_error": "In our tests on 28 metals, its plasma frequencies missed the measured ones by 13% in the median and were mostly too high, most of all in the magnets Fe and FeSn, at 1.7 and 2.6 times the measured."}, "notes": ["BoltzTraP2 interpolated the bands from 286 irreducible k-points. The sums over the Fermi surface are at 300 K, without spin–orbit coupling. The plasma frequency is Drude's, unscreened. All electrons are taken to have one mean free path λ, which isn't calculated. Correlations that make electrons heavier are left out.", "These are the figures of the magnetic order that is given, and can change much with that order.", "The remaining notes are on the crystal's structure and ground state.", "r²SCAN can give a metal moments that are too large, or that the real one lacks, and can choose the wrong order.", "r²SCAN's large moments on Mn made several metals' volumes over 5% too large in our tests."], "caution": "The crystal's structure or ground state is in some doubt; see the notes after the results.", "values": {"plasma_frequency_eV": 4.4, "rms_fermi_velocity_1e5_m_per_s": 3.94, "resistivity_times_mean_free_path_1e-16_ohm_m2": 10.6, "spin_polarisation_of_current_percent": 13}, "structure": {"cell": {"a": 6.173}, "sites": [["Mn", "4a", 0, 0, 0], ["Mn", "8c", 0.25, 0.25, 0.25], ["Al", "4b", 0.5, 0.5, 0.5]], "relaxed_in": "r²SCAN", "starting_structure": "a calculated one from the Materials Project"}, "ground_state": {"method": "r²SCAN", "program": "dft", "energy_above_hull_meV_per_atom": 26, "magnetic_order": "ferrimagnetic", "kind_of_order_is_decided_in_this_method": false}, "notes_on_the_results": {"notes": ["The mean plasma frequency is 3.31 eV for the majority spin and 2.90 eV for the minority spin, which add in squares. In these sums the two spins have 0.34 and 0.36 states per eV and atom, with root-mean-square velocities of 4.26 and 3.62 × 10⁵ m/s. With one relaxation time, the current's spin polarisation is 13%, in favour of the majority spin.", "The remaining notes are on the crystal's structure and ground state.", "The crystal lies 26 meV per atom above another structure of this formula, one from our own calculations in space group I4/mmm.", "The magnetic order is undecided, since the lowest states are too close to rank with confidence."]}, "run_times": {"this_property": ["r²SCAN single point with band energies, 3 runs (4 atoms, 16×16×16 k-mesh, spin-polarised): from 12 s (bands at 56 k-points) to 16 s (bands at 286 k-points) on 4 vCPUs (AMD EPYC), summing to 41 s.", "r²SCAN single point with band energies, 2 runs (4 atoms, 16×16×16 k-mesh, bands at 320 k-points, spin-polarised): 7 to 8 s each on 16 vCPUs (AMD EPYC).", "BoltzTraP2, band interpolation and Boltzmann transport, 3 runs (4 atoms, 7 bands): from 10 s (56 irreducible k-points) to 11 s (286 irreducible k-points) on 4 vCPUs (AMD EPYC), summing to 31 s.", "Together these used 8.8 vCPU-minutes."]}}